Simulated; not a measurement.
{"formula": "MnNiSn", "space_group": "F-43m", "property": "magnetic moments under pressure", "method": {"name": "r²SCAN, from cells of slightly less and more volume with the shape and atoms relaxed, at 0 K", "program": "dft", "known_error": "In our tests of r²SCAN on three strongly magnetic metals, the net moment's fall with pressure was within 12% of the measured one in two of them, but three times too small in YFe₂, and in 29 crystals whose d ln m/d ln V was 1 or more, another meta-GGA found no magnetic order in half, and typically differed by a factor of two in the rest."}, "notes": ["r²SCAN can give V, Cr or Mn moments that are too large, or that the real metal lacks, and may then make it far too soft. In one test, on ten metals in which a third or more of the atoms were of those elements and had at least 1 μB, three bulk moduli were 24 to 43% below the measured ones, and the rest within 18%.", "The values leave out spin–orbit coupling.", "The remaining notes are on the crystal's structure and ground state.", "r²SCAN can give a metal moments that are too large, or that the real one lacks, and can choose the wrong order.", "r²SCAN's large moments on Mn made several metals' volumes over 5% too large in our tests."], "structure": {"cell": {"a": 5.897}, "sites": [["Mn", "4a", 0, 0, 0], ["Ni", "4c", 0.25, 0.25, 0.25], ["Sn", "4b", 0.5, 0.5, 0.5]], "relaxed_in": "r²SCAN", "starting_structure": "a calculated one from the Open Quantum Materials Database"}, "values": {"log_moment_slope_with_log_volume": 0.43, "hydrostatic_bulk_modulus_GPa": 102}, "ground_state": {"method": "r²SCAN", "program": "dft", "energy_above_hull_meV_per_atom": 0, "magnetic_order": "ferromagnetic"}, "notes_on_the_results": {"notes": ["With 2% less and more volume (steps of 0.02 in ln V), and the shape and atoms relaxed, in the same magnetic order, the pressure changes by +2.12 and −1.94 GPa, which is a bulk modulus of 102 GPa.", "The integral of the spin density's size, which is 1.54 μB per atom, changes by −0.88% when squeezed and by +0.84% when stretched, so d ln m/d ln V is 0.43. The net moment changes by −0.047 and +0.046 μB per formula unit."]}, "run_times": {"this_property": ["r²SCAN relaxation in a fixed cell, 3 runs (3 atoms, 16×16×16 k-mesh, spin-polarised, 1 step): 7 to 10 s each on 16 vCPUs (Intel Xeon), summing to 26 s."]}}